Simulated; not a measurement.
{"formula": "YNi2B2C", "space_group": "I4/mmm", "property": "relaxed structure and ground state", "method": {"name": "rVV10", "program": "VASP 6.6.1", "in_general": "The crystal is relaxed with density functional theory in VASP, a plane-wave PAW code, using rVV10, a nonlocal van der Waals functional, with spin. DFT starts from a learned potential's guess (PET-MAD or PET-OMat) where that lies near the starting structure, and from the starting structure too where the guess goes far. A few collinear magnetic orders are tried wherever a moment survives, and the relaxation keeps the starting symmetry unless such an order lowers it. All this is at 0 K, for perfectly ordered crystals, without zero-point energy, spin–orbit coupling or a Hubbard U. VASP gives the energies, forces and stresses, and our own optimiser moves the atoms and the cell, with the stress corrected for the finite cutoff."}, "structure": {"cell": {"a": 3.559, "c": 10.473}, "sites": [["Y", "2a", 0, 0, 0], ["Ni", "4d", 0, 0.5, 0.25], ["B", "4e", 0, 0, 0.3579], ["C", "2b", 0, 0, 0.5]], "relaxed_in": "rVV10", "starting_structure": "a calculated one from the Materials Project", "before_relaxation": {"space_group": "I4/mmm", "cell": {"a": 3.549, "c": 10.373}, "sites": [["Y", "2a", 0, 0, 0], ["Ni", "4d", 0, 0.5, 0.25], ["B", "4e", 0, 0, 0.3561], ["C", "2b", 0, 0, 0.5]]}}, "values": {"volume_Å3_per_atom": 11.06, "density_g_per_cm3": 6.01, "formation_energy_eV_per_atom": -0.489, "band_gap_eV": 0.0, "magnetic_order": "none"}, "notes_on_the_results": {"notes": ["Relaxed YNi₂B₂C: space group I4/mmm, 6 atoms in the primitive cell, 11.06 Å³ per atom, 6.01 g/cm³", "Neighbours: Y has 4 C at 2.52 Å, 8 B at 2.92 Å, 8 Ni at 3.17 Å and 4 Y at 3.56 Å. Ni has 4 B at 2.11 Å, 4 Ni at 2.52 Å and 4 Y at 3.17 Å [NiB₄ tetrahedron, angles 107 to 115°]. B has 1 C at 1.49 Å and 4 Ni at 2.11 Å. C has 2 B at 1.49 Å (180° apart) and 4 Y at 2.52 Å.", "Formation energy: −0.489 eV per atom, from hcp Y (space group P6_3/mmc), ferromagnetic fcc Ni (space group Fm-3m), α-rhombohedral B (space group R-3m) and graphite (space group P6_3/mmc).", "Magnetism: no moments. No lower state came from starting with parallel or opposed spins.", "Band gap (rVV10): none, so it is a metal. The density of states at the Fermi level, averaged over about 0.1 eV, is 0.61 per eV per atom."]}, "run_times": {"this_calculation": ["VASP, rVV10 single point, 10 runs: from 28 s (6 atoms, 400 k-points, light settings) to 12 min (12 atoms, 200 k-points, spin-polarised, light settings) on 16 vCPUs, summing to 21 min.", "The learned potential PET-OMat, finite-difference Hessian to precondition DFT's relaxation, 2 runs (6 atoms): 9 to 12 s each on 4 vCPUs (AMD EPYC).", "VASP, rVV10 relaxation, 2 runs (6 atoms, 3 steps): 2.4 min (288 k-points) and 13 min (800 k-points) on 16 vCPUs.", "VASP, rVV10 single point, with its SCF unconverged, 4 runs (12 atoms, spin-polarised, light settings): from 20 min to 33 min (both of those: 200 k-points) on 16 vCPUs, summing to 1.9 h.", "VASP, check of an input that wasn't run, unfinished, 2 runs: 1 s each on 16 vCPUs (Intel Xeon).", "VASP, rVV10 single point with band energies (6 atoms, 800 k-points, bands at 172 k-points): 79 s on 16 vCPUs (AMD EPYC).", "Together these used 40 vCPU-hours."]}}